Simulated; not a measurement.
{"formula": "YInO3", "space_group": "P6_3cm", "property": "the electronic and static permittivities, Born charges and optical vibrations at Γ", "method": {"name": "the dielectric response, starting from the crystal as relaxed in PBE+D3", "program": "our DFT code", "run_in": "PBE+D3", "as_run": ["Our DFT code calculated the response to a field and the vibrations at Γ by perturbation theory in PBE+D3, for the relaxed crystal."], "by_quantity": ["birefringence: PBE+D3, of the electrons alone, at long wavelengths; in size", "refractive index: PBE+D3, of the electrons alone, at long wavelengths"], "in_general": "Perturbation theory gives the electronic permittivity and, except in most magnets, the Born charges. Where it can't take the ground state's functional, another stands in. Harmonic vibrations give the ions' part. Against measurements, r²SCAN's electronic permittivity was typically 5% off (HSE06's 2%), at worst 31% high or 66% low, and the top frequency 3%. Across 120 crystals, r²SCAN's static permittivity was typically 4% off below 20, and 21% above. Our DFT code gives the electrons' response and force constants. A repeat uses VASP. Our own scripts take slopes where runs give only forces or Berry phases, impose symmetry and sum rules, find the modes, and apply Gonze and Lee's formulas."}, "notes": ["Our DFT code calculated the response to a field and the vibrations at Γ by perturbation theory in PBE+D3, for the relaxed crystal."], "values": {"electronic_permittivity": 4.44, "static_permittivity": 13.6, "refractive_index": 2.107, "birefringence": 0.044, "lowest_optical_vibration_at_Γ_in_cm⁻¹": 72, "highest_vibration_at_Γ_without_the_longitudinal_shift_in_cm⁻¹": 618, "highest_vibration_at_Γ_with_the_longitudinal_shift_in_cm⁻¹": 625}, "structure": {"cell": {"a": 6.305, "c": 12.304}, "sites": [["Y", "2a", 0, 0, 0], ["Y", "4b", "1/3", "2/3", 0.0355], ["In", "6c", 0.3335, 0, 0.2701], ["O", "2a", 0, 0, 0.3037], ["O", "4b", "1/3", "2/3", 0.2399], ["O", "6c", 0.3051, 0, 0.0981], ["O", "6c", 0.3635, 0, 0.44]], "relaxed_in": "PBE+D3", "starting_structure": "a measured one from the Crystallography Open Database"}, "notes_on_the_results": {"notes": ["Electronic permittivity ε∞, with the ions held: 4.38 in the plane of a and b and 4.56 along c, with a mean of 4.44. Well below the gap and above the vibrations, the mean gives a refractive index of 2.107, and the birefringence is 0.044, with the higher index for a field along c.", "Born charges in e, as means over directions, with their range over an element's sites: Y +3.77 to +3.78, In +3.09, O −2.37 to −2.16.", "Static permittivity, with the ions free and the cell held: 13.8 in the plane of a and b and 13.1 along c, with a mean of 13.6. Of the 9.13 that the ions add to the mean, 5.19 comes from the vibration at 274 cm⁻¹ (kinetic energy 80% O and 16% Y) and 0.91 from that at 317 cm⁻¹ (61% O and 34% In). The lowest vibration that adds 0.1 or more is at 155 cm⁻¹ (96% Y), and adds 0.14. The polar vibrations' mean frequency, weighted by what each adds and taken over inverse squares, is 277 cm⁻¹.", "Optical vibrations at Γ, without the longitudinal shift, run from 72 to 618 cm⁻¹, and number 87. The lowest one's kinetic energy is 62% In, 26% Y and 12% O, and the highest one's 91% O. With the field that a long polar wave brings, the highest frequency in any direction is 625 cm⁻¹."]}, "run_times": {"this_calculation": ["Our DFT code, PBE+D3 DFPT Γ-point phonons, permittivity and Born charges with their ground state (30 atoms, 75 k-points, 144-point k-mesh for the field's response in a reduced basis): 9.9 min on 16 vCPUs (AMD EPYC)."]}}